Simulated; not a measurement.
{"material": "amorphous As₁₇Ge₁₄Se₆₉", "family": "selector and phase-change alloys", "design": {"base": "Se", "second": "As", "second_percent": 17, "third": "Ge", "third_percent": 14, "fourth": null, "fourth_percent": 0}, "nominal_atomic_percent": {"As": 17.0, "Ge": 14.0, "Se": 69.0}, "method": "One cell of this glass, which learned potentials quenched from the melt and DFT then relaxed. One cell's values scatter about the glass's. The melts were cooled under a load, which was chosen to bring six trial glasses near their measured densities. So fast a quench leaves more disorder than a real glass has, and the composition may really crystallise or unmix. VASP then calculated the cells in r²SCAN+rVV10 at one k-point, without spin. A cell counts as relaxed if no force is over 0.15 eV/Å. A learned potential proposes how the ions follow a strain or a field, and directions in which it slides are pinned. That can leave one cell's modulus a fifth too high. The moduli are Voigt's averages, an upper bound. Neighbours are counted within 0.4 Å of the sum of their covalent radii but not across four-membered rings, and their means are over the atoms. The mean bond length averages each kind of bond's median. The formation energy is from the elements' crystals and molecules, whose runs had their own cutoff and k-meshes, with no correction. The electrons' responses are plain r²SCAN's. The spectrum is of independent electrons on a finer mesh, with the empty bands raised by HSE06's shift. Tauc's line is fitted where α is 100,000 to 400,000 per cm. The index is at 1550 nm, from that spectrum alone. The index leaves out the defects' absorption, below the Tauc gap or under 0.25 eV in r²SCAN. A nearly gapless cell's index can be a fifth from the others'.", "check_against_measurements": {"summary": "Against measurements on chalcogenide films and glasses, this method's mean error, and its root-mean-square error in a change, were: density 3% low and 4% (32 cases, and 1 with no value); Young's modulus 14% low and 20% (32 cases); index 7% high and 11% (18 cases); dielectric constant κ 4% high and 24% (8 cases, and 2 with no value); Tauc gap 22% low and 29% (27 cases). Over amorphous materials of all sorts, they were 1% high and 2% for 50 bond lengths, and 1% high and 13% for 53 coordination numbers. Between like materials the Tauc gap did no better than predicting no change. There were too few cases to judge dielectric constant κ. No formation energy or thermal conductivity was compared.", "properties": {"density": {"bar": "met", "least_change_taken_as_resolved": "10%"}, "Young's modulus": {"bar": "missed, with an error in a change of 20%, against a bar of 13% and 44% for predicting no change", "least_change_taken_as_resolved": "22%"}, "refractive index": {"bar": "missed, with an error in a change of 11%, against a bar of 3.5% and 22% for predicting no change", "least_change_taken_as_resolved": "13%"}, "mean bond length": {"bar": "missed, with an error in a change of 2.7% among films, against a bar of 2% and 22% for predicting no change", "least_change_taken_as_resolved": "4%"}, "mean coordination number": {"bar": "missed, with an error in a change of 13% (15% among films), against a bar of 10% and 69% for predicting no change", "least_change_taken_as_resolved": "17%"}}, "failed": {"Tauc gap, between like materials": "an error in a change of 29%, against a bar of 9% and 24% for predicting no change"}}, "atoms_in_the_cell": {"As": 16, "Ge": 14, "Se": 67}, "density_g_per_cm3": 4.302, "youngs_modulus_gpa": 16.023, "mean_coordination": 2.454, "mean_bond_length_angstrom": 2.398, "formation_energy_ev_per_atom": -0.11, "static_dielectric_constant": 8.3, "refractive_index": 2.594, "tauc_gap_ev": 1.819, "bulk_modulus_gpa": 12.649, "shear_modulus_gpa": 6.216, "electronic_dielectric_constant": 6.548, "hse06_gap_between_levels_at_gamma_ev": 1.965, "failures": [], "structure_from_the_learned_potential": {"cubic_cell_side_angstrom": 14.256, "positions_angstrom": {"As": [[0.98, 8.579, 8.126], [4.78, 3.737, 12.796], [8.095, 9.188, 6.038], [4.78, 8.091, 5.676], [1.827, 4.567, 0.335], [11.651, 9.488, 7.383], [13.706, 11.0, 0.789], [13.201, 4.708, 9.146], [4.318, 2.732, 3.432], [11.368, 13.232, 12.889], [6.728, 2.066, 1.323], [5.983, 1.431, 8.693], [2.297, 0.853, 12.359], [12.034, 9.988, 10.985], [6.688, 11.892, 12.804], [13.342, 12.779, 7.309]], "Ge": [[5.949, 12.124, 9.387], [7.081, 6.419, 12.045], [6.362, 10.222, 1.618], [6.202, 9.083, 9.839], [9.329, 11.027, 3.503], [0.071, 5.221, 3.58], [11.426, 5.739, 2.582], [2.097, 6.058, 6.376], [11.464, 2.296, 7.61], [9.756, 5.868, 13.561], [2.834, 2.568, 1.462], [0.221, 0.187, 1.108], [9.344, 3.576, 5.074], [12.509, 12.797, 3.753]], "Se": [[9.23, 5.281, 3.38], [1.404, 12.416, 0.923], [3.564, 1.619, 8.379], [2.038, 6.45, 8.727], [11.626, 3.077, 5.393], [12.971, 7.795, 8.498], [10.005, 10.961, 1.243], [0.262, 8.071, 13.16], [8.146, 1.628, 4.498], [7.631, 13.505, 0.085], [1.269, 12.655, 8.426], [14.069, 11.251, 11.401], [3.656, 0.765, 0.073], [0.078, 1.352, 13.3], [5.414, 0.672, 2.805], [1.28, 9.389, 11.524], [9.315, 0.316, 13.137], [7.492, 5.732, 0.043], [2.94, 3.017, 11.409], [6.894, 7.591, 4.748], [3.707, 5.736, 13.661], [9.928, 8.968, 4.505], [11.119, 7.194, 0.714], [13.233, 10.631, 3.133], [6.967, 11.422, 3.602], [5.69, 8.359, 12.053], [0.871, 9.065, 0.941], [7.868, 10.749, 9.659], [5.04, 8.257, 1.917], [8.182, 4.202, 7.092], [4.372, 10.35, 8.99], [14.154, 2.674, 10.029], [12.827, 7.021, 4.003], [4.985, 11.604, 0.218], [9.336, 6.865, 11.42], [4.282, 5.749, 5.576], [3.095, 0.699, 6.283], [10.706, 3.717, 13.254], [2.061, 5.809, 2.398], [5.954, 4.665, 10.882], [10.03, 0.4, 7.653], [8.349, 9.431, 0.567], [6.422, 13.59, 7.571], [8.98, 7.757, 7.813], [13.476, 10.597, 6.272], [5.43, 13.384, 11.34], [6.173, 2.993, 6.864], [12.928, 4.465, 12.928], [10.313, 12.823, 4.697], [10.906, 3.972, 9.172], [12.942, 6.012, 11.181], [1.296, 8.203, 5.736], [11.217, 11.147, 9.069], [6.061, 4.084, 2.534], [11.69, 0.169, 10.845], [12.215, 14.133, 1.799], [6.824, 7.148, 8.543], [2.891, 12.662, 6.774], [9.485, 0.354, 9.935], [1.089, 1.619, 2.789], [8.902, 1.536, 2.3], [13.786, 1.687, 7.93], [10.39, 11.111, 12.35], [12.874, 3.863, 2.264], [13.963, 13.933, 5.256], [0.741, 4.245, 5.664], [3.694, 9.0, 3.658]]}}, "structure_relaxed_by_dft": {"cubic_cell_side_angstrom": 14.257, "positions_angstrom": {"As": [[0.752, 8.603, 8.1], [4.75, 3.761, 12.756], [8.106, 9.085, 6.008], [4.804, 8.11, 5.676], [1.806, 4.581, 0.325], [11.536, 9.727, 7.395], [13.724, 10.987, 0.814], [13.16, 4.763, 9.1], [4.322, 2.712, 3.402], [11.371, 13.258, 12.913], [6.833, 2.152, 1.288], [5.917, 1.446, 8.636], [2.24, 0.894, 12.307], [12.054, 10.027, 11.055], [6.722, 11.908, 12.83], [13.288, 12.89, 7.321]], "Ge": [[5.974, 12.135, 9.405], [7.083, 6.406, 12.059], [6.429, 10.213, 1.639], [6.214, 9.076, 9.868], [9.408, 10.971, 3.527], [0.115, 5.2, 3.564], [11.458, 5.68, 2.554], [2.042, 6.103, 6.396], [11.404, 2.34, 7.556], [9.784, 5.805, 13.554], [2.883, 2.572, 1.382], [0.23, 0.192, 1.109], [9.321, 3.516, 5.027], [12.574, 12.792, 3.791]], "Se": [[9.238, 5.2, 3.299], [1.414, 12.433, 0.808], [3.48, 1.618, 8.289], [1.866, 6.501, 8.74], [11.618, 3.032, 5.316], [12.702, 7.787, 8.242], [10.085, 10.893, 1.269], [0.272, 7.946, 13.246], [8.218, 1.501, 4.479], [7.676, 13.457, 0.155], [1.175, 12.713, 8.529], [14.119, 11.165, 11.666], [3.668, 0.751, 14.221], [0.041, 1.406, 13.324], [5.455, 0.7, 2.662], [1.227, 9.25, 11.523], [9.323, 0.315, 13.189], [7.517, 5.641, 0.031], [2.859, 3.08, 11.394], [6.896, 7.482, 4.748], [3.7, 5.76, 13.639], [9.998, 8.898, 4.535], [11.145, 7.152, 0.691], [13.418, 10.665, 3.194], [7.047, 11.402, 3.623], [5.719, 8.368, 12.1], [0.938, 9.06, 0.923], [7.892, 10.733, 9.616], [5.079, 8.246, 1.911], [8.15, 4.133, 7.062], [4.349, 10.377, 9.115], [13.984, 2.724, 10.09], [12.836, 6.979, 3.984], [5.021, 11.588, 0.258], [9.338, 6.82, 11.416], [4.244, 5.766, 5.654], [3.062, 0.597, 6.245], [10.814, 3.686, 13.18], [2.139, 5.754, 2.415], [5.887, 4.735, 10.835], [9.987, 0.42, 7.688], [8.426, 9.336, 0.666], [6.352, 13.58, 7.56], [8.981, 7.718, 7.853], [13.463, 10.679, 6.311], [5.534, 13.44, 11.359], [6.109, 3.001, 6.797], [12.977, 4.582, 12.845], [10.388, 12.76, 4.756], [10.825, 4.069, 9.045], [12.853, 6.128, 11.091], [1.269, 8.262, 5.732], [11.359, 11.339, 9.202], [6.13, 4.072, 2.635], [11.647, 0.277, 10.901], [12.23, 14.11, 1.83], [6.85, 7.112, 8.596], [2.777, 12.576, 6.886], [9.453, 0.474, 9.964], [1.188, 1.581, 2.772], [8.979, 1.486, 2.293], [13.744, 1.779, 7.943], [10.39, 11.098, 12.41], [12.959, 3.841, 2.2], [13.992, 14.009, 5.267], [0.743, 4.248, 5.674], [3.702, 8.979, 3.635]]}}, "run_times": ["melt and quench on a learned NEP in LAMMPS, and an anneal on PET-MAD-S 1.6, 6 runs (97 to 103 atoms): 1,070 to 1,541 s each on 4 vCPUs (AMD EPYC).", "r²SCAN+rVV10 relaxation in VASP, 6 runs (97 to 103 atoms): 416 to 2,068 s each on 16 vCPUs (AMD EPYC, Intel Xeon).", "r²SCAN response to a field in VASP, 3 runs (97 to 103 atoms): 1,708 to 2,822 s each on 16 vCPUs (AMD EPYC).", "r²SCAN+rVV10 force constants in VASP, 3 runs (97 to 103 atoms): 502 to 873 s each on 16 vCPUs (AMD EPYC).", "r²SCAN+rVV10 elastic constants in VASP, 6 runs (97 to 103 atoms): 835 to 1,586 s each on 16 vCPUs (AMD EPYC, Intel Xeon).", "HSE06 levels in VASP, 4 runs (97 to 103 atoms): 179 to 1,225 s each on 16 vCPUs (AMD EPYC, Intel Xeon).", "r²SCAN optical spectrum in VASP, 4 runs (97 to 103 atoms): 595 to 835 s each on 16 vCPUs (AMD EPYC).", "r²SCAN response to a field in VASP, with no result: 288 s on 16 vCPUs (AMD EPYC)."]}